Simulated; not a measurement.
{"stack_from_the_bottom_up": "W(110) | 7 atomic planes of Ti-terminated TiN(111) | W(110)", "subject": "The electrical resistance and the adhesion of a thin crystalline layer between two conductors, as at the floor of a via in a chip's wiring.", "series": ["Conductors on both sides of 7 atomic planes of Ti-terminated TiN(111) (what changes is the conductor, and with it the match of the lattices)", "Liners between two crystals of W(110) (what changes is the liner, which is one sheet, a film of about 1 nm, or a few such films)"], "method": {"structure": "Plane-wave PAW r²SCAN in our DFT code, at 0 K, with a smooth cutoff centred on 510 eV and no spin–orbit coupling. The slab has 163 atoms and 71 Å², with vacuum beyond it and a dipole correction. Its crystals share one plane lattice, at which each bulk was relaxed along the normal. Each lead's outer planes keep that bulk's spacing, and the upper ones move as one block. The rest was relaxed with 12 k-points in the plane and 0.2 eV of Gaussian smearing, without spin.", "search": "The learned potentials PET-MAD-XS and PET-MAD proposed forms, in 360 relaxations and short anneals. Those varied each crystal's translation and twin, and the number of each lead's atoms at its face (by whole formula units), which come from or go to its bulk. 2 of 2 independent searches ended within 0.01 J/m² of PET-MAD's lowest. r²SCAN relaxed 1 form, and the lowest that kept both leads' crystals whole is given. The faces, their terminations and orientation, and the repeat were chosen, and not searched. The interfaces were kept sharp, so mixing and reaction weren't tried.", "resistance": "Landauer transmission at zero bias between two semi-infinite perfect crystals, from plane-wave PAW DFT in our DFT code, in r²SCAN, PBEsol, LAK (the meta-GGA of Lebeda, Aschebrock and Kümmel) and PBEsol+SOC (with spin–orbit coupling), all on one structure. The junction's potential comes from a slab of 263 atoms, with about 15 Å or more of each crystal, k-points that span 38 Å or more, a Gaussian smearing of 0.1 eV and no search for lower electronic states. Each crystal's potential comes from a bulk run of its own. The plane waves fade out smoothly around 510 eV in r²SCAN, 480 eV in PBEsol, 570 eV in LAK and 480 eV in PBEsol+SOC. The conductance per area, G, is averaged over the electrons' energies at 300 K, with the atoms at rest, and is summed over 74 inequivalent k-points in r²SCAN, on a fixed mesh of 18×8. With G₁ and G₂ the perfect crystals' ballistic conductances, the specific resistance is 1/G − (1/G₁ + 1/G₂)/2, a formula that takes the arriving electrons' directions to be randomised. 1 fΩ m² is 10⁻¹⁵ Ω m².", "adhesion": "The work of adhesion parts two materials. A bare lead is left with a perfect, pure face, for which any atoms come from or go to its bulk, and a film stays on its other side. The stack has the same layers from both ends, so only its upper side was parted. Each half keeps the stack's plane lattice, and was shaken and relaxed by r²SCAN, with no search for reconstructions. The energies are single points with 26 k-points and 0.15 eV of smearing, extrapolated to none, each with a search for lower electronic states, which tries other magnetic orders in r²SCAN only. PBEsol and RPBE use r²SCAN's structures, scaled evenly to their own mean volume of the two leads."}, "checks_and_errors": {"resistance": "This method missed its lab check. On sharp joins of 27 pairs of elemental metals, the main method differed from the resistances measured in cold, mostly sputtered multilayers by a factor of 1.8 on average, with 16 too high, and several off by over threefold. A magnet counted by a quarter of the sum of its two spins' resistances. Without the 4 pairs that mix most in those samples the mean factor was 1.6. Where two pairs' measurements differ by over 75%, it ordered them rightly 83% of the time. Through a layer of h-BN it was many orders of magnitude under the one measurement, whose transferred sheet may not have been in clean contact. We found no usable measurement for a conducting liner, a residue or a compound's join. As a second code, SIESTA with TBtrans repeated 88 of our smaller junctions in PBEsol, on the same structures and by the same formula. Of those, 53 had a liner or residue, and 81 were drawn at random. It gave no result on 2 more. It hadn't finished 2 more. Our DFT code's whole resistance differed from SIESTA's by a median 1.9%, and by at most 17%.", "adhesion": "Works of adhesion missed our lab check, on 12 similar pairs, nearly all with Cu. Clean cells at 0 K differed from the measurements, most of which were made hot, by 99% of their size on average (10 too high).", "our_tests_of_these_stacks": "In 12 stacks, longer leads with refined k-points moved the resistance by under 4%, but by 9% through graphene. In eight, denser k-points moved the work by under 1%. Relaxing 4 Å more of each lead moved the work by up to 3%, and the resistance by up to 4% in six joins and by 5, 9 and 21% through three crystalline films. In 11 such stacks drawn at random, a search of twice the effort from another seed found a form over 0.01 J/m² lower once, by 0.08 J/m². The match matters more: Mo(001) | TiN(001) | Mo(001) had about three times the resistance and twice the adhesion with Mo[100] along TiN[110], atom for atom, as with their cube axes aligned, at 8:9 cells.", "limits": "The film has no vacancies or grain boundaries, and its atoms are at rest, so it lacks a real film's own resistivity, and its resistance needn't rise with its thickness. A real liner is often amorphous, off its formula or oxidised. A small repeat has no widely spaced misfit dislocations, and fixes the crystals' orientation and strain."}, "layers_in_r²SCAN": {"lower W": {"crystal": "bcc", "surface_cells": 10, "principal_strains_in_the_plane_percent": [0.1, -0.6], "strain_along_the_normal_percent": 0.2}, "TiN": {"crystal": "rock salt", "surface_cells": 9, "principal_strains_in_the_plane_percent": [1.3, -0.1], "height_from_its_lowest_atom_to_its_highest_A": 7.24, "mean_and_largest_distance_of_an_atom_from_its_crystal's_site_A": [0.06, 0.13], "least_angle_between_its_closest_rows_of_metal_atoms_and_those_of_the_crystal_below_deg": 0}, "upper W": {"crystal": "bcc", "surface_cells": 10, "principal_strains_in_the_plane_percent": [0.1, -0.6], "strain_along_the_normal_percent": 0.2, "least_angle_between_its_closest_rows_of_metal_atoms_and_those_of_the_crystal_below_deg": 0}, "atoms_added_to_the_lower_and_the_upper_lead's_perfect_face": [0, 0]}, "resistance": {"by_method": {"r²SCAN": {"specific_resistance_fOhm_m2": 2.76, "conductance_per_fOhm_m2": 0.2509, "perfect_crystal's_ballistic_conductance_per_fOhm_m2": 0.813, "percent_of_channels_reflected": 69.1, "change_in_the_resistance_on_every_other_k_point_percent": -3.3}, "PBEsol": {"specific_resistance_fOhm_m2": 2.72, "conductance_per_fOhm_m2": 0.2605, "perfect_crystal's_ballistic_conductance_per_fOhm_m2": 0.894, "percent_of_channels_reflected": 70.9, "change_in_the_resistance_on_every_other_k_point_percent": -2.4}, "LAK": {"specific_resistance_fOhm_m2": 2.82, "conductance_per_fOhm_m2": 0.2364, "perfect_crystal's_ballistic_conductance_per_fOhm_m2": 0.71, "percent_of_channels_reflected": 66.7, "change_in_the_resistance_on_every_other_k_point_percent": -1.6}, "PBEsol+SOC": {"specific_resistance_fOhm_m2": 3.42, "conductance_per_fOhm_m2": 0.2102, "perfect_crystal's_ballistic_conductance_per_fOhm_m2": 0.75, "percent_of_channels_reflected": 72.0, "change_in_the_resistance_on_every_other_k_point_percent": -4.2}}, "range_across_methods_as_percent_of_their_mean": 24.0, "what_it_adds_to_a_via_of_10_by_10_nm_in_r²SCAN_ohm": 27.6}, "adhesion": {"TiN | upper W": {"work_of_adhesion_J_m2": {"r²SCAN": 5.47, "PBEsol": 5.56, "RPBE": 4.78}, "work_functions_of_the_parted_faces_in_r²SCAN_eV": {"lower half": 4.53, "upper half": 4.85}}}, "with_copper_for_comparison": {"Cu(111) | 7 atomic planes of Ti-terminated TiN(111) | Cu(111)": {"specific_resistance_fOhm_m2": {"r²SCAN": 3.88, "PBEsol": 3.66, "LAK": 4.08}, "work_of_adhesion_J_m2": {"r²SCAN": 3.7, "PBEsol": 3.89, "RPBE": 3.01}}}, "bonds_and_charges_in_r²SCAN": {"lower W | TiN": {"spacing_of_the_two_first_layers_A": 2.35, "their_ranges_of_heights_A": [0.06, 0.03], "pairs_of_the_two_materials": {"W-N": {"shortest_A": 3.58}, "W-Ti": {"shortest_A": 2.72, "within_3.48_A": {"per_nm2": 42.5, "mean_A": 2.97}}}, "atoms_at_the_interface": {"lower W": {"W": {"atoms": 10, "mean_bader_charge_e": -0.46}}, "TiN": {"Ti": {"atoms": 9, "mean_bader_charge_e": 1.43}}}}, "TiN | upper W": {"spacing_of_the_two_first_layers_A": 2.35, "their_ranges_of_heights_A": [0.03, 0.06], "pairs_of_the_two_materials": {"N-W": {"shortest_A": 3.58}, "Ti-W": {"shortest_A": 2.72, "within_3.48_A": {"per_nm2": 43.9, "mean_A": 2.98}}}, "atoms_at_the_interface": {"TiN": {"Ti": {"atoms": 9, "mean_bader_charge_e": 1.43}}, "upper W": {"W": {"atoms": 10, "mean_bader_charge_e": -0.46}}}}, "the leads' deeper relaxed planes": {"lower W": {"W": {"atoms": 20, "mean_bader_charge_e": 0.01}}, "upper W": {"W": {"atoms": 20, "mean_bader_charge_e": 0.01}}}, "net_bader_charge_e_per_nm2": {"lower W": -6.5, "TiN": 12.9, "upper W": -6.5}}, "notes": ["r²SCAN found moments of up to 0.7 μB in the lower half, counting the slab's far faces.", "PBEsol found moments of up to 0.6 μB in the lower half, counting the slab's far faces.", "RPBE found moments of up to 0.6 μB in the lower half, counting the slab's far faces."], "structure": {"about": "The relaxed slab. Its first 20 atoms and its next 20 are perfect crystal, which the lower and the upper lead continue.", "cell_A": [[5.2312, 0.0, 0.0], [-2.4564, 13.4973, 0.0], [0.0, 0.0, 43.0]], "atoms_A": [["W", -1.965, 10.798, 8.746], ["W", 0.405, 12.148, 8.746], ["W", 0.0, 0.0, 8.746], ["W", 2.37, 1.35, 8.746], ["W", -0.491, 2.699, 8.746], ["W", 1.879, 4.049, 8.746], ["W", -0.983, 5.399, 8.746], ["W", 1.387, 6.749, 8.746], ["W", -1.474, 8.098, 8.746], ["W", 0.896, 9.448, 8.746], ["W", -0.534, 10.123, 6.5], ["W", 1.836, 11.473, 6.5], ["W", -1.026, 12.822, 6.5], ["W", 3.801, 0.675, 6.5], ["W", 0.939, 2.025, 6.5], ["W", 3.309, 3.374, 6.5], ["W", 0.448, 4.724, 6.5], ["W", 2.818, 6.074, 6.5], ["W", -0.043, 7.424, 6.5], ["W", 2.327, 8.773, 6.5], ["W", 1.638, 7.067, 34.116], ["W", -1.224, 8.417, 34.116], ["W", 1.146, 9.767, 34.116], ["W", -1.715, 11.117, 34.116], ["W", 0.655, 12.466, 34.116], ["W", 0.25, 0.319, 34.116], ["W", 2.62, 1.669, 34.116], ["W", -0.241, 3.018, 34.116], ["W", 2.129, 4.368, 34.116], ["W", -0.732, 5.718, 34.116], ["W", 0.207, 7.742, 36.362], ["W", 2.577, 9.092, 36.362], ["W", -0.284, 10.442, 36.362], ["W", 2.086, 11.792, 36.362], ["W", -0.776, 13.141, 36.362], ["W", 4.051, 0.994, 36.362], ["W", 1.189, 2.343, 36.362], ["W", 3.559, 3.693, 36.362], ["W", 0.698, 5.043, 36.362], ["W", 3.068, 6.393, 36.362], ["W", -1.063, 12.836, 15.445], ["W", 3.718, 0.683, 15.453], ["W", 0.852, 2.024, 15.481], ["W", 3.254, 3.37, 15.498], ["W", 0.445, 4.719, 15.501], ["W", 2.865, 6.066, 15.492], ["W", 0.036, 7.41, 15.475], ["W", 2.41, 8.759, 15.467], ["W", -0.473, 10.119, 15.473], ["W", 1.856, 11.481, 15.469], ["W", 0.401, 12.146, 13.213], ["W", 5.22, 0.002, 13.224], ["W", 2.356, 1.357, 13.234], ["W", 4.728, 2.705, 13.243], ["W", 1.873, 4.048, 13.25], ["W", -0.979, 5.393, 13.248], ["W", 1.399, 6.742, 13.242], ["W", -1.458, 8.095, 13.236], ["W", 0.91, 9.448, 13.225], ["W", -1.959, 10.797, 13.213], ["W", 1.838, 11.473, 10.99], ["W", -1.026, 12.826, 10.99], ["W", 3.796, 0.68, 10.992], ["W", 0.933, 2.028, 10.996], ["W", 3.306, 3.377, 10.998], ["W", 0.448, 4.725, 11.0], ["W", 2.822, 6.072, 11.0], ["W", -0.038, 7.42, 10.997], ["W", 2.331, 8.768, 10.993], ["W", -0.531, 10.119, 10.991], ["Ti", -0.821, 5.577, 17.814], ["Ti", 1.847, 4.101, 17.818], ["Ti", 4.513, 2.625, 17.818], ["Ti", 1.92, 1.134, 17.822], ["Ti", 2.046, 13.118, 17.832], ["Ti", -0.66, 11.587, 17.842], ["Ti", 1.847, 10.066, 17.839], ["Ti", -0.841, 8.555, 17.819], ["Ti", 1.761, 7.061, 17.81], ["N", 3.598, 4.107, 19.006], ["N", 1.003, 2.613, 19.007], ["N", 3.619, 1.118, 19.001], ["N", -1.483, 13.122, 18.991], ["N", 1.069, 11.622, 18.985], ["N", -1.625, 10.111, 18.978], ["N", 0.942, 8.603, 18.98], ["N", 3.551, 7.101, 18.99], ["N", 0.955, 5.603, 18.999], ["Ti", 2.721, 5.616, 20.191], ["Ti", 0.118, 4.118, 20.19], ["Ti", 2.739, 2.62, 20.186], ["Ti", 0.111, 1.12, 20.18], ["Ti", 0.233, 13.12, 20.178], ["Ti", 2.792, 11.623, 20.183], ["Ti", 0.122, 10.123, 20.185], ["Ti", 2.712, 8.619, 20.189], ["Ti", 0.096, 7.117, 20.19], ["N", 1.855, 4.112, 21.435], ["N", 4.474, 2.612, 21.441], ["N", 1.844, 1.114, 21.443], ["N", 1.967, 13.113, 21.439], ["N", -0.696, 11.61, 21.429], ["N", 1.874, 10.108, 21.42], ["N", -0.772, 8.611, 21.418], ["N", 1.835, 7.112, 21.422], ["N", -0.774, 5.612, 21.428], ["Ti", 0.964, 5.606, 22.67], ["Ti", 3.591, 4.108, 22.671], ["Ti", 0.982, 2.607, 22.671], ["Ti", 3.593, 1.104, 22.673], ["Ti", -1.514, 13.098, 22.677], ["Ti", 1.044, 11.599, 22.679], ["Ti", -1.625, 10.102, 22.683], ["Ti", 0.961, 8.604, 22.68], ["Ti", 3.57, 7.104, 22.673], ["N", 0.13, 4.122, 23.865], ["N", 2.759, 2.623, 23.874], ["N", 0.127, 1.12, 23.883], ["N", 0.225, 13.107, 23.882], ["N", 2.763, 11.599, 23.874], ["N", 0.093, 10.101, 23.867], ["N", 2.687, 8.607, 23.858], ["N", 0.079, 7.113, 23.853], ["N", 2.718, 5.618, 23.857], ["Ti", -0.753, 5.63, 25.043], ["Ti", 1.912, 4.152, 25.048], ["Ti", 4.55, 2.666, 25.05], ["Ti", 1.904, 1.167, 25.036], ["Ti", 1.976, 13.151, 25.019], ["Ti", -0.749, 11.626, 25.021], ["Ti", 1.791, 10.097, 25.032], ["Ti", -0.84, 8.59, 25.041], ["Ti", 1.809, 7.105, 25.042], ["W", 0.686, 5.048, 27.361], ["W", 3.11, 6.396, 27.361], ["W", 0.289, 7.743, 27.374], ["W", 2.666, 9.086, 27.401], ["W", -0.23, 10.428, 27.418], ["W", 2.081, 11.78, 27.4], ["W", -0.827, 13.14, 27.386], ["W", 3.972, 1.005, 27.393], ["W", 1.107, 2.357, 27.39], ["W", 3.501, 3.702, 27.374], ["W", -0.73, 5.72, 29.611], ["W", 1.648, 7.063, 29.616], ["W", -1.21, 8.409, 29.625], ["W", 1.159, 9.762, 29.634], ["W", -1.709, 11.117, 29.645], ["W", 0.651, 12.467, 29.65], ["W", 0.238, 0.318, 29.641], ["W", 2.604, 1.67, 29.628], ["W", -0.255, 3.024, 29.621], ["W", 2.123, 4.374, 29.615], ["W", 3.071, 6.39, 31.863], ["W", 0.213, 7.739, 31.865], ["W", 2.582, 9.087, 31.869], ["W", -0.283, 10.437, 31.872], ["W", 2.084, 11.789, 31.872], ["W", -0.779, 13.144, 31.872], ["W", 4.047, 0.999, 31.87], ["W", 1.184, 2.348, 31.866], ["W", 3.555, 3.695, 31.863], ["W", 0.697, 5.042, 31.862]]}, "run_times": ["r²SCAN relaxation of a bulk crystal, in our DFT code, 2 runs (1 to 2 atoms): 4 to 5 s each on 8 vCPUs (AMD EPYC).", "r²SCAN relaxation of the bulk crystals on their common plane lattice, in our DFT code (2 atoms): 93 s on 16 vCPUs (AMD EPYC).", "search for the stack's forms with the learned potentials PET-MAD-XS and PET-MAD, 2 runs (163 atoms): 633 to 871 s each on 16 vCPUs (AMD EPYC).", "r²SCAN relaxation of the stack, in our DFT code (163 atoms): 41 s on one H200.", "r²SCAN single point, in our DFT code, 4 runs (50 to 163 atoms): 34 to 402 s each on one H200.", "r²SCAN relaxation of one of the parted halves, in our DFT code, 3 runs (50 to 113 atoms): 13 to 94 s each on one H200.", "PBEsol relaxation of a bulk crystal, in our DFT code (1 atoms): 8 s on 16 vCPUs (AMD EPYC).", "PBEsol single point, in our DFT code, 3 runs (50 to 163 atoms): 20 to 64 s each on one H200.", "RPBE relaxation of a bulk crystal, in our DFT code (1 atoms): 7 s on 16 vCPUs (AMD EPYC).", "RPBE single point, in our DFT code, 3 runs (50 to 163 atoms): 20 to 57 s each on one H200.", "r²SCAN transmission in our DFT code (263 atoms): 159 s on one H200.", "PBEsol transmission in our DFT code (263 atoms): 119 s on one H200.", "LAK transmission in our DFT code (263 atoms): 150 s on one H200.", "PBEsol+SOC transmission in our DFT code (263 atoms): 680 s on one H200."]}